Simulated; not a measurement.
{"formula": "C14H13N3O6", "space_group": "P2_1", "property": "effective masses", "method": {"name": "r²SCAN+rVV10 without spin–orbit coupling or phonons, as the bare bands' conductivity masses, averaged over each edge's carriers at 300 K", "program": "The DFT code and BoltzTraP2 26.3.1"}, "notes": ["A carrier's mass is the harmonic mean over directions.", "The distance to the next band is the least at one k-point, among the states within 0.1 eV of the edge.", "A density-of-states mass gives the effective density of states at 300 K, and can lie under the conductivity mass where a band isn't parabolic.", "Values are capped at 50 mₑ. A heavier mass is only rough, and the interpolation's noise can make it far too light.", "Coordinates of k are in the reciprocal axes of the conventional cell.", "The remaining notes are on the crystal's structure and ground state.", "In a crystal of molecules, the gap in r²SCAN+rVV10 was typically 35 to 45% narrower than by G₀W₀ in our tests."], "caution": "The crystal's structure or ground state is in some doubt; see the notes after the results.", "values": {"electron_mass_mₑ": 22, "electron_masses_by_direction_mₑ": {"along b": 10, "along a": 24, "normal to the ab plane": "over 50"}, "electron_density_of_states_mass_mₑ": 11, "effective_density_of_conduction_states_at_300_K_per_cm3": 8.6e+20, "conduction_bottom_at": "zone-boundary point k = (0.5, 0, 0)", "distance_to_the_next_conduction_band_eV": 0.0, "hole_mass_mₑ": 11, "hole_masses_by_direction_mₑ": {"along b": 4.6, "along a": 21, "normal to the ab plane": "over 50"}, "hole_density_of_states_mass_mₑ": 8.2, "effective_density_of_valence_states_at_300_K_per_cm3": 5.9e+20, "valence_top_at": "zone-boundary point k = (0.5, 0, 0)", "distance_to_the_next_valence_band_eV": 0.17}, "structure": {"cell": {"a": 10.051, "b": 6.241, "c": 11.417, "beta": 104.91}, "sites": [["C", "2a", 0.1024, -0.0362, 0.4891], ["C", "2a", 0.1372, 0.1319, 0.4227], ["C", "2a", 0.1554, 0.2266, 0.9615], ["C", "2a", 0.1608, 0.9512, 0.6135], ["C", "2a", 0.2062, 0.4248, 0.9399], ["C", "2a", 0.2119, 0.1077, 0.0648], ["C", "2a", 0.2259, 0.2936, 0.4802], ["C", "2a", 0.2498, 0.4843, 0.4082], ["C", "2a", 0.2523, 0.1091, 0.6712], ["C", "2a", 0.283, 0.2812, 0.6053], ["C", "2a", 0.3191, 0.5, 0.0268], ["C", "2a", 0.324, 0.1898, 0.1512], ["C", "2a", 0.3784, 0.3878, 0.132], ["C", "2a", 0.3884, 0.0608, 0.2635], ["H", "2a", 0.03, 0.8429, 0.4435], ["H", "2a", 0.0936, 0.1391, 0.3253], ["H", "2a", 0.1355, 0.8188, 0.6654], ["H", "2a", 0.1622, 0.5138, 0.858], ["H", "2a", 0.1701, 0.9533, 0.0795], ["H", "2a", 0.2039, 0.4598, 0.3118], ["H", "2a", 0.2018, 0.627, 0.4344], ["H", "2a", 0.2991, 0.0994, 0.7678], ["H", "2a", 0.3512, 0.4069, 0.6516], ["H", "2a", 0.4015, 0.6753, 0.3729], ["H", "2a", 0.4452, 0.4106, 0.392], ["H", "2a", 0.4482, 0.567, 0.5149], ["H", "2a", 0.4684, 0.4512, 0.196], ["O", "2a", 0.008, 0.9505, 0.8792], ["O", "2a", 0.0212, 0.7581, 0.212], ["O", "2a", 0.3293, 0.7966, 0.909], ["O", "2a", 0.3488, 0.8728, 0.2675], ["O", "2a", 0.4791, 0.1574, 0.344], ["O", "2a", 0.4858, 0.7618, 0.0781], ["N", "2a", 0.0388, 0.139, 0.8697], ["N", "2a", 0.3828, 0.7007, 1.0032], ["N", "2a", 0.3978, 0.5375, 0.4241]], "relaxed_in": "r²SCAN+rVV10", "starting_structure": "a measured one from the Crystallography Open Database"}, "ground_state": {"method": "r²SCAN+rVV10", "program": "dft", "energy_above_hull_meV_per_atom": 377, "magnetic_order": "none"}, "notes_on_the_results": {"notes": ["Electrons, whose edge lies at the zone-boundary point k = (0.5, 0, 0): 10.3 mₑ along b, 23.5 along a and 7000 normal to the ab plane, with a harmonic mean of 21.5. Their density-of-states mass, with all bands and valleys, is 10.6 mₑ. At the edge's own wavevector, the next band lies 0.12 eV higher. Among the states within 0.1 eV of the edge, that vertical distance falls to zero.", "Holes, whose edge lies at the zone-boundary point k = (0.5, 0, 0): 4.63 mₑ along b, 20.9 along a and over 2700 normal to the ab plane, with a harmonic mean of 11.4. Their density-of-states mass, with all bands and valleys, is 8.24 mₑ. At the edge's own wavevector, the next band lies 0.28 eV lower. Among the states within 0.1 eV of the edge, that vertical distance falls to about 0.17 eV.", "The remaining notes are on the crystal's structure and ground state.", "Its volume ends 9% smaller and its cell's a ends 8% shorter than in the measured structure from which it began. The calculation leaves out thermal and zero-point expansion."], "on_the_method": {"known_error": "We have no test on crystals of molecules or on bands as narrow as its electrons' and holes', whose masses depend strongly on the functional, and whose real carriers often hop as small polarons."}}, "run_times": {"this_property": ["r²SCAN+rVV10 single point with band energies, 5 runs (72 atoms, 18 k-points): from 30 s (bands at 28 k-points) to 3.1 min (bands at 320 k-points) on 16 vCPUs, summing to 8.2 min.", "BoltzTraP2, band interpolation and Boltzmann transport (72 atoms, 10 bands, 175 irreducible k-points): 3 s on 4 vCPUs (Intel Xeon).", "Together these used 2.2 vCPU-hours."]}}